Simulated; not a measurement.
{"formula": "V2OF5", "space_group": "P1", "property": "infrared spectrum", "method": {"name": "r²SCAN+U (U = 1 eV on V), from the harmonic vibrations at Γ and the Born charges, with those charges from Berry phases, and with the electronic permittivity in HSE06", "program": "dft", "known_error": "In our tests of r²SCAN on 200 measured infrared and Raman lines of 41 crystals, half of the frequencies were within 1.6% and nine in ten within 7%, soft ones worst, but no intensity was compared with a measurement; none of those tests was on a magnet."}, "notes": ["In our tests HSE06's electronic permittivity was 5% below the measured one in MnO, and 7 to 25% below PBEsol+U's in four oxides.", "By symmetry, the optical modes are 21A, seen in both Raman and infrared spectra.", "Only a few kinds of bond are examined in naming a mode's motion, so it may also stretch others.", "The lines are at their harmonic, transverse frequencies. Stability away from Γ wasn't calculated. Intensities are areas, averaged over directions and for a mole of the formula as it's written. A relative one has the largest as 100. Only the main shares of the kinetic energy are given.", "The remaining notes are on the crystal's structure and ground state.", "In our tests on five chlorides and bromides, the gap in r²SCAN with a U was up to 1.5 eV too narrow. We have tested no fluoride, whose gap may be several eV too narrow.", "r²SCAN+U can choose the wrong magnetic order, or give one to a crystal that really has none."], "values": {"infrared_active_lines": 21, "strongest_line_cm-1": 534, "its_intensity_km_per_mol": 1273, "total_intensity_km_per_mol": 4499, "highest_polar_longitudinal_frequency_cm-1": 866, "lines": [{"frequency_cm-1": 108, "symmetry": "A", "relative_intensity": 0, "raman_active": true, "kinetic_energy": "F 90%"}, {"frequency_cm-1": 115, "symmetry": "A", "relative_intensity": 0, "raman_active": true, "kinetic_energy": "F 87%"}, {"frequency_cm-1": 191, "symmetry": "A", "relative_intensity": 1, "raman_active": true, "kinetic_energy": "F 92%"}, {"frequency_cm-1": 197, "symmetry": "A", "relative_intensity": 1, "raman_active": true, "kinetic_energy": "F 87%"}, {"frequency_cm-1": 199, "symmetry": "A", "relative_intensity": 2, "raman_active": true, "kinetic_energy": "F 86%"}, {"frequency_cm-1": 236, "symmetry": "A", "relative_intensity": 2, "raman_active": true, "kinetic_energy": "F 79%"}, {"frequency_cm-1": 255, "symmetry": "A", "relative_intensity": 7, "raman_active": true, "kinetic_energy": "F 52%, V 41%"}, {"frequency_cm-1": 267, "symmetry": "A", "relative_intensity": 14, "raman_active": true, "kinetic_energy": "F 76%, V 23%"}, {"frequency_cm-1": 280, "symmetry": "A", "relative_intensity": 15, "raman_active": true, "kinetic_energy": "F 64%, V 33%"}, {"frequency_cm-1": 300, "symmetry": "A", "relative_intensity": 3, "raman_active": true, "kinetic_energy": "F 90%"}, {"frequency_cm-1": 338, "symmetry": "A", "relative_intensity": 2, "raman_active": true, "kinetic_energy": "F 63%, V 22%, O 15%"}, {"frequency_cm-1": 348, "symmetry": "A", "relative_intensity": 12, "raman_active": true, "kinetic_energy": "O 57%, F 31%"}, {"frequency_cm-1": 369, "symmetry": "A", "relative_intensity": 5, "raman_active": true, "kinetic_energy": "F 54%, O 32%", "motion": "stretches V–F"}, {"frequency_cm-1": 411, "symmetry": "A", "relative_intensity": 6, "raman_active": true, "kinetic_energy": "V 81%"}, {"frequency_cm-1": 416, "symmetry": "A", "relative_intensity": 12, "raman_active": true, "kinetic_energy": "V 70%, F 19%"}, {"frequency_cm-1": 427, "symmetry": "A", "relative_intensity": 3, "raman_active": true, "kinetic_energy": "V 60%, F 35%", "motion": "stretches V–F"}, {"frequency_cm-1": 478, "symmetry": "A", "relative_intensity": 12, "raman_active": true, "kinetic_energy": "F 96%", "motion": "stretches V–F"}, {"frequency_cm-1": 500, "symmetry": "A", "relative_intensity": 68, "raman_active": true, "kinetic_energy": "F 81%, V 17%", "motion": "stretches V–F"}, {"frequency_cm-1": 502, "symmetry": "A", "relative_intensity": 69, "raman_active": true, "kinetic_energy": "F 79%, V 17%", "motion": "stretches V–F"}, {"frequency_cm-1": 534, "symmetry": "A", "relative_intensity": 100, "raman_active": true, "kinetic_energy": "F 90%", "motion": "stretches V–F"}, {"frequency_cm-1": 831, "symmetry": "A", "relative_intensity": 20, "raman_active": true, "kinetic_energy": "O 77%, V 21%", "motion": "stretches V–O antisymmetrically"}]}, "structure": {"cell": {"a": 5.074, "b": 5.117, "c": 5.288, "alpha": 90.78, "beta": 118.18, "gamma": 119.25}, "sites": [["V", "1a", 0, 0, 0], ["V", "1a", 0.0074, 0.4849, 0.4764], ["O", "1a", 0.0715, 0.3343, 0.2515], ["F", "1a", 0.1135, 0.2533, 0.7576], ["F", "1a", 0.4945, 0.1392, 0.2604], ["F", "1a", 0.4975, 0.8523, 0.7411], ["F", "1a", 0.8842, 0.7421, 0.2429], ["F", "1a", 0.9048, 0.6435, 0.7401]], "relaxed_in": "r²SCAN+U (U = 1 eV on V)", "starting_structure": "a calculated one from the Materials Project"}, "ground_state": {"method": "r²SCAN+U", "program": "dft", "energy_above_hull_meV_per_atom": 2, "magnetic_order": "ferromagnetic"}, "notes_on_the_results": {"notes": ["The Born charges, as means over directions and each element's atoms, are 3.78 for V, −1.06 for O and −1.30 for F. A line's dipole needn't follow from the mean Born charges, since their principal values run from 2.46 to 4.44 for V, from −1.81 to −0.64 for O and from −3.08 to −0.23 for F."]}, "run_times": {"this_property": ["r²SCAN+U finite-difference Γ-point phonons with their ground state (8 atoms, 6×6×6 k-mesh, spin-polarised): 19 min on 16 vCPUs (AMD EPYC).", "r²SCAN+U single point with Berry-phase polarisation, 49 runs (8 atoms, 448 k-points, spin-polarised): 19 to 36 s each on 16 vCPUs (AMD EPYC), summing to 23 min.", "HSE06 single point (8 atoms, 100 k-points, spin-polarised): 6.7 min on 16 vCPUs (AMD EPYC).", "HSE06 DFPT permittivity and Born charges with their ground state (8 atoms, 100 k-points, further k-points of its own for the field's response, spin-polarised): 3.3 min on 32 vCPUs (AMD EPYC).", "Together these used 15 vCPU-hours."]}}